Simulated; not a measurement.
{"formula": "Ba2SiS4", "space_group": "P2_1/m", "property": "phonon spectrum", "method": {"name": "harmonic phonons by finite displacements in r²SCAN+rVV10", "program": "The DFT code for the forces and phonopy 4.13 for the interpolation, with our own scripts for the force constants and sums", "known_error": "In our tests of r²SCAN on insulators without moments, the highest optical frequency at Γ, without any longitudinal shift, was typically 1.3% from the measured one (91 crystals) and the entropy at 298 K 1.2% (62), with nine in ten within about 6 and 4%, but one soft polar mode was 30% too low."}, "notes": ["The force constants are from frozen waves at 8 distinct wavevectors, on a superlattice that is at least 13 Å across.", "The LO–TO splitting is from Born charges and ε∞ found by perturbation theory with r²SCAN.", "The optical frequencies at Γ are without the shift of the longitudinal modes.", "The sums over the modes are given whether or not the crystal survives to each temperature, and leave out anharmonicity and thermal expansion.", "An instability between the calculated wavevectors could be missed, as could a weak one to a uniform strain.", "The Debye temperature is that of a Debye spectrum with the same mean frequency, and can lie far from the usual one, which rests on the sound waves.", "The dispersion's lines are in the reciprocal axes of the conventional cell, and run from Γ up to the wave that doubles the primitive cell. A point with * is interpolated, which is least sure for the lowest branches, and can make a real mode imaginary. At ζ = 0 the longitudinal modes have their shift for that direction.", "Wavevectors q are in the reciprocal axes of the conventional cell.", "The remaining notes are on the crystal's structure and ground state.", "The gap in r²SCAN+rVV10 is typically 20 to 30% too narrow, by our tests."], "values": {"has_imaginary_modes": false, "highest_frequency_cm-1": 564, "optical_frequencies_at_gamma_cm-1": [59, 63, 66, 70, 74, 79, 81, 82, 94, 102, 110, 117, 124, 135, 137, 143, 149, 151, 151, 157, 161, 194, 208, 211, 217, 231, 232, 263, 271, 275, 281, 397, 398, 507, 511, 528, 529, 530, 537], "highest_longitudinal_frequency_at_gamma_cm-1": 564, "frequencies_at_zone_boundary_cm-1": {"q = (1/2, 0, 1/2)": [33, 46, 49, 50, 63, 72, 73, 76, 77, 88, 91, 92, 94, 110, 112, 124, 137, 139, 144, 151, 151, 152, 158, 174, 197, 206, 211, 221, 231, 232, 270, 270, 276, 278, 397, 399, 501, 509, 529, 532, 543, 560], "q = (0, 0, 1/2)": [42, 46, 47, 47, 62, 69, 74, 76, 81, 84, 85, 90, 90, 94, 120, 123, 134, 135, 147, 155, 160, 160, 163, 167, 198, 205, 214, 215, 231, 233, 268, 271, 277, 279, 397, 399, 508, 526, 530, 531, 535, 542], "q = (1/2, 0, 0)": [42, 52, 55, 62, 65, 66, 72, 74, 79, 85, 87, 89, 93, 112, 114, 123, 132, 144, 146, 148, 148, 154, 165, 171, 196, 207, 218, 220, 231, 234, 262, 270, 275, 283, 398, 402, 502, 510, 530, 531, 544, 555], "q = (0, 1/2, 1/2)": [46, 46, 60, 60, 67, 67, 70, 70, 86, 86, 96, 96, 109, 109, 126, 126, 133, 133, 142, 142, 159, 159, 181, 181, 209, 209, 215, 215, 243, 243, 264, 264, 266, 266, 394, 394, 505, 505, 524, 524, 550, 550], "q = (0, 1/2, 0)": [46, 46, 57, 57, 66, 66, 69, 69, 81, 81, 99, 99, 113, 113, 125, 125, 134, 134, 138, 138, 158, 158, 184, 184, 209, 209, 211, 211, 246, 246, 264, 264, 268, 268, 394, 394, 504, 504, 523, 523, 551, 551], "q = (1/2, 1/2, 0)": [47, 47, 65, 65, 68, 68, 72, 72, 92, 92, 96, 96, 107, 107, 124, 124, 134, 134, 141, 141, 163, 163, 182, 182, 207, 207, 215, 215, 242, 242, 264, 264, 268, 268, 395, 395, 502, 502, 535, 535, 545, 545], "q = (1/2, 1/2, 1/2)": [52, 52, 64, 64, 71, 71, 76, 76, 87, 87, 94, 94, 103, 103, 120, 120, 136, 136, 142, 142, 162, 162, 182, 182, 208, 208, 214, 214, 243, 243, 266, 266, 268, 268, 394, 394, 503, 503, 535, 535, 546, 546]}, "dispersion_cm-1": {"(ζ, 0, 0)": {"ζ = 0": [0, 0, 0, 59, 63, 66, 74, 74, 79, 81, 82, 94, 102, 112, 117, 124, 135, 143, 149, 151, 151, 157, 161, 176, 194, 208, 211, 218, 231, 232, 263, 271, 275, 288, 397, 401, 507, 511, 528, 529, 529, 562], "ζ = 1/4*": [25, 34, 43, 62, 64, 66, 73, 74, 76, 81, 88, 92, 96, 113, 116, 123, 134, 138, 148, 149, 153, 159, 164, 170, 195, 208, 215, 220, 231, 233, 262, 271, 273, 286, 398, 401, 504, 510, 529, 530, 536, 559], "ζ = 1/2": [42, 52, 55, 62, 65, 66, 72, 74, 79, 85, 87, 89, 93, 112, 114, 123, 132, 144, 146, 148, 148, 154, 165, 171, 196, 207, 218, 220, 231, 234, 262, 270, 275, 283, 398, 402, 502, 510, 530, 531, 544, 555]}, "(0, ζ, 0)": {"ζ = 0": [0, 0, 0, 59, 63, 66, 70, 79, 81, 82, 94, 102, 106, 110, 117, 124, 135, 137, 143, 149, 151, 157, 161, 170, 194, 208, 211, 217, 232, 244, 263, 271, 275, 281, 397, 398, 507, 511, 529, 529, 537, 553], "ζ = 1/4*": [24, 30, 46, 61, 65, 67, 70, 74, 75, 86, 92, 107, 108, 111, 121, 125, 133, 137, 140, 144, 156, 160, 166, 177, 201, 210, 211, 213, 239, 245, 263, 269, 272, 275, 396, 396, 505, 508, 526, 526, 543, 553], "ζ = 1/2": [46, 46, 57, 57, 66, 66, 69, 69, 81, 81, 99, 99, 113, 113, 125, 125, 134, 134, 138, 138, 158, 158, 184, 184, 209, 209, 211, 211, 246, 246, 264, 264, 268, 268, 394, 394, 504, 504, 523, 523, 551, 551]}, "(0, 0, ζ)": {"ζ = 0": [0, 0, 0, 59, 63, 66, 73, 74, 79, 81, 82, 94, 102, 116, 117, 124, 135, 137, 149, 151, 151, 157, 161, 179, 194, 208, 211, 217, 231, 232, 267, 271, 275, 285, 397, 399, 507, 528, 529, 529, 537, 542], "ζ = 1/4*": [24, 25, 39, 58, 63, 65, 67, 76, 81, 81, 83, 93, 99, 105, 119, 123, 135, 135, 148, 154, 154, 159, 161, 174, 196, 207, 212, 217, 231, 233, 268, 271, 276, 282, 397, 399, 507, 527, 530, 530, 536, 542], "ζ = 1/2": [42, 46, 47, 47, 62, 69, 74, 76, 81, 84, 85, 90, 90, 94, 120, 123, 134, 135, 147, 155, 160, 160, 163, 167, 198, 205, 214, 215, 231, 233, 268, 271, 277, 279, 397, 399, 508, 526, 530, 531, 535, 542]}}, "density_of_states": {"bin_width_cm-1": 40, "percent_of_modes": [2, 18, 15, 16, 7, 11, 11, 1, 0, 4, 0, 0, 5, 10, 0]}, "mean_frequency_cm-1": 211, "mean_frequency_by_element_cm-1": {"Ba": 84, "Si": 399, "S": 227}, "debye_temperature_of_the_mean_frequency_K": 405, "widest_gap_cm-1": 105, "branch_groups": [{"branches": 24, "range_cm-1": [0, 185], "kinetic_energy_percent": {"Ba": 49, "S": 45}}, {"branches": 4, "range_cm-1": [194, 221], "kinetic_energy_percent": {"S": 94}}, {"branches": 2, "range_cm-1": [231, 247], "kinetic_energy_percent": {"S": 85, "Si": 14}}, {"branches": 4, "range_cm-1": [262, 289], "kinetic_energy_percent": {"S": 89}}, {"branches": 2, "range_cm-1": [394, 402], "kinetic_energy_percent": {"S": 98}}, {"branches": 6, "range_cm-1": [500, 564], "kinetic_energy_percent": {"Si": 64, "S": 36}}], "zero_point_energy_meV_per_atom": 39.2, "vibrational_free_energy_meV_per_atom": {"50 K": 38, "100 K": 34, "200 K": 15, "298 K": -14, "600 K": -144, "1000 K": -375}, "vibrational_entropy_J_per_K_mol_atoms": {"50 K": 4.4, "100 K": 12.1, "200 K": 24.1, "298 K": 32.5, "600 K": 48.9, "1000 K": 61.4}, "isochoric_heat_capacity_J_per_K_mol_atoms": {"50 K": 7.7, "100 K": 14.3, "200 K": 20.0, "298 K": 22.2, "600 K": 24.2, "1000 K": 24.7}, "isochoric_specific_heat_at_298_K_J_per_g_K": 0.361, "mean_on_site_force_constant_N_per_m": {"Ba": 69, "Si": 316, "S": 128}, "rms_displacement_along_one_axis_at_298_K_Å": {"Ba": 0.113, "Si": 0.099, "S": 0.115}, "rms_displacement_along_one_axis_at_0_K_Å": {"Ba": 0.042, "Si": 0.049, "S": 0.056}, "rms_displacement_by_axis_at_298_K_Å": {"Ba": {"a": 0.115, "b": 0.118, "c": 0.101}, "Si": {"a": 0.098, "b": 0.097, "c": 0.096}, "S": {"a": 0.115, "b": 0.119, "c": 0.107}}}, "structure": {"cell": {"a": 6.594, "b": 6.724, "c": 8.898, "beta": 109.3}, "sites": [["Ba", "2e", 0.2066, 0.25, 0.0381], ["Ba", "2e", 0.3025, 0.25, 0.5825], ["Si", "2e", 0.8028, 0.25, 0.2172], ["S", "2e", 0.59, 0.25, 0.3522], ["S", "2e", 0.6514, 0.25, 0.9636], ["S", "4f", -0.007, 0.4993, 0.722]], "relaxed_in": "r²SCAN+rVV10", "starting_structure": "a calculated one from the Alexandria database"}, "ground_state": {"method": "r²SCAN+rVV10", "program": "dft", "energy_above_hull_meV_per_atom": 0, "magnetic_order": "none"}, "notes_on_the_results": {"notes": ["The zone's boundary is listed only where a wave doubles the cell. The softest mode there has 69% of its kinetic energy on Ba and 25% on S. Ba moves furthest."]}, "run_times": {"this_property": ["r²SCAN+rVV10 single point, 27 runs (14 atoms, 32 k-points): 14 to 20 s each on 4 vCPUs (AMD EPYC), summing to 7.8 min.", "r²SCAN+rVV10 single point, 83 runs (28 atoms, 16 k-points): 8 to 21 s each on 16 vCPUs, summing to 18 min.", "r²SCAN DFPT permittivity and Born charges with their ground state (14 atoms, 24 k-points, further k-points of its own for the field's response): 71 s on 16 vCPUs (Intel Xeon).", "phonopy, phonon spectrum and thermal properties from given force constants (14 atoms): 4 s on 4 vCPUs (AMD EPYC).", "phonopy, phonon density of states from given force constants (14 atoms): 2 s on 4 vCPUs (AMD EPYC).", "phonopy, phonon dispersion from given force constants (14 atoms): 1 s on 4 vCPUs (AMD EPYC).", "Together these used 5.5 vCPU-hours."]}}